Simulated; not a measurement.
{"formula": "Co6Be5Si", "space_group": "Cmmm", "property": "band gap", "method": {"name": "HSE06, without phonons or spin–orbit coupling", "program": "dft", "known_error": "In our tests HSE06 closed several narrow gaps, of up to 0.3 eV, and an optical one of 0.75 eV. A zero can also be false where the real crystal has a lower symmetry."}, "notes": ["The remaining notes are on the crystal's structure and ground state.", "r²SCAN puts the magnetic metals Cr, Fe and Co too low in energy beside many of their compounds, so one that has been made can seem unstable, most of all where that element is among its competing phases."], "values": {"band_gap_eV": 0.0}, "structure": {"cell": {"a": 3.68, "b": 11.024, "c": 5.195}, "sites": [["Co", "4k", 0, 0, 0.2451], ["Co", "8n", 0, 0.3313, 0.2466], ["Be", "2b", 0.5, 0, 0], ["Be", "4i", 0, 0.1652, 0], ["Be", "4j", 0, 0.1684, 0.5], ["Si", "2c", 0.5, 0, 0.5]], "relaxed_in": "r²SCAN", "starting_structure": "a calculated one from the Alexandria database"}, "ground_state": {"method": "r²SCAN", "program": "dft", "energy_above_hull_meV_per_atom": 1, "band_gap_eV": 0.0, "magnetic_order": "none"}, "run_times": {"this_property": ["HSE06 single point with band energies (12 atoms, 144 k-points, bands at 13 k-points): 26 s on 16 vCPUs (Intel Xeon)."]}}